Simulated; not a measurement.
{"formula": "Bi2ZnS4", "space_group": "C2/m", "property": "phonon spectrum", "method": {"name": "harmonic phonons by finite displacements in r²SCAN", "program": "Our DFT code for the forces and phonopy 4.13 for the interpolation, with our own scripts for the force constants and sums", "known_error": "In our tests of r²SCAN, 11 of 136 crystals with a measured structure had an imaginary mode, and in 7 crystals whose lowest mode was at 20i to 73i cm⁻¹, VASP's lay within 9 cm⁻¹ of it."}, "notes": ["The force constants are from frozen waves at 6 distinct wavevectors, on a superlattice that is at least 7 Å across.", "The LO–TO splitting is from Born charges and ε∞ found by perturbation theory in our DFT code with r²SCAN.", "The optical frequencies at Γ are without the shift of the longitudinal modes.", "The zone's boundary is listed only where a wave doubles the cell.", "The dispersion's lines are in the reciprocal axes of the conventional cell, and run from Γ up to the wave that doubles the primitive cell. A point with * is interpolated, which is least sure for the lowest branches, and can make a real mode imaginary. At ζ = 0 the longitudinal modes have their shift for that direction. On a superlattice under 10 Å across, a low mode with * can be off by half or more, as one was in our test of HfVGe.", "A negative frequency is an imaginary one.", "Wavevectors q are in the reciprocal axes of the conventional cell.", "The vibrations are calculated without spin–orbit coupling, which can shift them with such heavy atoms.", "The remaining notes are on the crystal's structure and ground state.", "Without spin–orbit coupling, the gap in r²SCAN of a compound of Pb, Bi or Po can be far wider than the real one, as it is in PbTe and Bi₂Te₃.", "With spin–orbit coupling a gap in r²SCAN is usually too narrow, so it needn't be nearer the real one than the gap without."], "caution": "Some of these results are doubtful; see the notes after them.", "values": {"has_imaginary_modes": true, "most_imaginary_frequency_cm-1": -85, "most_imaginary_at": "Γ", "highest_frequency_cm-1": 343, "optical_frequencies_at_gamma_cm-1": [-85, -77, -45, -25, 12, 32, 34, 47, 54, 57, 77, 80, 83, 86, 93, 96, 101, 129, 132, 158, 168, 177, 180, 210, 217, 226, 229, 233, 242, 244, 251, 261, 274, 279, 281, 290, 292, 310, 335], "highest_longitudinal_frequency_at_gamma_cm-1": 343, "frequencies_at_zone_boundary_cm-1": {"q = (0, 0, 1/2)": [-85, -77, -41, -26, 8, 8, 22, 23, 29, 34, 40, 47, 68, 72, 81, 82, 86, 90, 105, 116, 131, 133, 158, 168, 181, 183, 210, 217, 226, 229, 238, 244, 246, 256, 261, 277, 279, 290, 292, 307, 308, 342], "q = (1/2, 1/2, 0)": [-63, -56, -34, -4, 45, 46, 54, 54, 60, 63, 66, 70, 85, 89, 92, 94, 98, 110, 123, 136, 148, 155, 160, 176, 198, 207, 208, 216, 222, 223, 224, 227, 248, 253, 254, 265, 271, 283, 286, 291, 293, 332], "q = (1/2, 1/2, 1/2)": [-63, -56, -33, -13, 46, 46, 53, 54, 62, 63, 64, 71, 87, 89, 92, 95, 96, 109, 125, 139, 150, 153, 157, 176, 198, 205, 212, 212, 220, 222, 227, 230, 248, 253, 253, 264, 272, 284, 285, 288, 294, 332], "q = (1, 0, 1/2)": [-58, -46, -2, 25, 32, 36, 38, 39, 40, 41, 46, 48, 72, 73, 99, 107, 107, 108, 125, 133, 166, 170, 186, 188, 193, 194, 204, 207, 212, 212, 212, 218, 259, 263, 266, 271, 277, 286, 290, 293, 308, 336], "q = (1, 0, 0)": [-58, -46, 8, 28, 32, 32, 37, 40, 40, 46, 48, 49, 72, 80, 95, 100, 104, 116, 124, 134, 166, 175, 180, 186, 186, 193, 203, 207, 212, 212, 213, 227, 242, 258, 264, 276, 287, 287, 293, 293, 305, 338]}, "dispersion_cm-1": {"(ζ, 0, 0)": {"ζ = 0": [-85, -77, -30, 0, 0, 0, 12, 31, 34, 47, 49, 57, 73, 77, 80, 83, 86, 93, 96, 129, 132, 133, 158, 168, 180, 210, 212, 217, 226, 229, 233, 243, 249, 261, 263, 274, 281, 290, 292, 292, 311, 335], "ζ = 1/2*": [-70, -59, -16, 19, 25, 30, 32, 36, 37, 45, 48, 52, 68, 71, 84, 93, 96, 101, 119, 130, 149, 150, 173, 176, 186, 199, 205, 213, 220, 224, 225, 228, 249, 256, 269, 271, 285, 288, 293, 294, 309, 336], "ζ = 1": [-58, -46, 8, 28, 32, 32, 37, 40, 40, 46, 48, 49, 72, 80, 95, 100, 104, 116, 124, 134, 166, 175, 180, 186, 186, 193, 203, 207, 212, 212, 213, 227, 242, 258, 264, 276, 287, 287, 293, 293, 305, 338]}, "(0, ζ, 0)": {"ζ = 0": [-81, -45, -25, -14, 0, 0, 0, 24, 32, 34, 47, 54, 57, 77, 83, 86, 93, 96, 101, 129, 132, 158, 168, 177, 180, 210, 211, 217, 228, 233, 242, 243, 251, 261, 262, 274, 279, 281, 290, 292, 310, 335], "ζ = 1/2*": [-57, -50, -36, -11, 46, 47, 53, 54, 59, 63, 67, 73, 83, 86, 88, 97, 99, 113, 122, 137, 148, 153, 171, 173, 190, 193, 210, 214, 220, 225, 229, 236, 241, 249, 260, 267, 272, 283, 284, 288, 295, 332], "ζ = 1": [-58, -46, 8, 28, 32, 32, 37, 40, 40, 46, 48, 49, 72, 80, 95, 100, 104, 116, 124, 134, 166, 175, 180, 186, 186, 193, 203, 207, 212, 212, 213, 227, 242, 258, 264, 276, 287, 287, 293, 293, 305, 338]}, "(0, 0, ζ)": {"ζ = 0": [-85, -77, -44, -22, 0, 0, 0, 12, 34, 36, 47, 54, 57, 77, 80, 83, 86, 93, 98, 122, 129, 132, 158, 168, 177, 187, 210, 217, 226, 229, 233, 243, 250, 259, 261, 274, 281, 290, 292, 304, 310, 342], "ζ = 1/4*": [-85, -77, -42, -24, 4, 11, 11, 17, 32, 34, 47, 48, 62, 76, 80, 83, 85, 92, 101, 119, 130, 133, 158, 168, 178, 185, 210, 217, 226, 229, 235, 244, 249, 257, 261, 276, 280, 290, 292, 305, 309, 342], "ζ = 1/2": [-85, -77, -41, -26, 8, 8, 22, 23, 29, 34, 40, 47, 68, 72, 81, 82, 86, 90, 105, 116, 131, 133, 158, 168, 181, 183, 210, 217, 226, 229, 238, 244, 246, 256, 261, 277, 279, 290, 292, 307, 308, 342]}}, "density_of_states": {"bin_width_cm-1": 20, "percent_of_modes": [1, 4, 10, 7, 8, 4, 2, 5, 6, 5, 8, 8, 4, 6, 9, 1, 2, 0], "percent_imaginary": 8.9}, "mean_frequency_cm-1": null, "zero_point_energy_meV_per_atom": null, "vibrational_entropy_J_per_K_mol_atoms": null, "isochoric_heat_capacity_J_per_K_mol_atoms": null}, "structure": {"cell": {"a": 12.78, "b": 3.99, "c": 14.508, "beta": 115.72}, "sites": [["Bi", "4i", 0.2229, 0, 0.3714], ["Bi", "4i", 0.3514, 0, 0.136], ["Zn", "2a", 0, 0, 0], ["Zn", "2c", 0, 0, 0.5], ["S", "4i", 0.0097, 0, 0.1622], ["S", "4i", 0.153, 0, 0.6661], ["S", "4i", 0.335, 0, 0.9515], ["S", "4i", 0.3935, 0, 0.5573]], "relaxed_in": "r²SCAN", "starting_structure": "a calculated one from the Open Quantum Materials Database"}, "ground_state": {"method": "r²SCAN", "program": "our DFT code", "energy_above_hull_meV_per_atom": 68, "magnetic_order": "none"}, "notes_on_the_results": {"notes": ["There are imaginary modes at 6 of the 6 wavevectors that were calculated. The lowest calculated mode is 85i cm⁻¹ at Γ. It has 67% of its kinetic energy on Zn and 33% on S, and moves the atoms mostly along b. Zn moves furthest. So the crystal would distort at 0 K, unless zero-point motion prevents it. Heat can make such a structure stable, which harmonic phonons can't show.", "The sums over the modes don't count as values, since they need every mode to be real. With every imaginary mode, which is 8.9% of all, taken as a real one of the same size, the sums over the zone give a mean frequency of 156 cm⁻¹, a zero-point energy of 29.0 meV per atom, and at 298 K an entropy of 39.1 and a heat capacity of 23.5 J/(K·mol of atoms). The lowest gap in the spectrum runs from 311 to 331 cm⁻¹."]}, "run_times": {"this_property": ["Our DFT code, r²SCAN single point (14 atoms, 120 k-points): 43 s on 4 vCPUs (Intel Xeon).", "Our DFT code, r²SCAN single point, 121 runs: from 12 s (14 atoms, 120 k-points) to 43 s (28 atoms, 60 k-points) on 16 vCPUs (AMD EPYC), summing to 54 min.", "Our DFT code, r²SCAN DFPT permittivity and Born charges with their ground state (14 atoms, 54 k-points, further k-points of its own for the field's response): 48 s on 16 vCPUs (AMD EPYC).", "phonopy, phonon spectrum and thermal properties from given force constants (14 atoms): 11 s on 4 vCPUs (Intel Xeon).", "phonopy, phonon density of states from given force constants (14 atoms): 5 s on 4 vCPUs (Intel Xeon).", "phonopy, phonon dispersion from given force constants (14 atoms): 1 s on 4 vCPUs (Intel Xeon).", "Together these used 15 vCPU-hours."]}}